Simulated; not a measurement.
{"formula": "Mg6Sn2Ge", "space_group": "P-3m1", "property": "infrared spectrum", "method": {"name": "r²SCAN, from the harmonic vibrations at Γ and the Born charges", "program": "dft", "known_error": "In our tests of r²SCAN on 200 measured infrared and Raman lines of 41 crystals, half of the frequencies were within 1.6% and nine in ten within 7%, soft ones worst, but no intensity was compared with a measurement."}, "notes": ["By symmetry, the optical modes are 4A1g + 4Eg, seen in Raman spectra alone; and 4A2u + 4Eu, seen in infrared spectra alone.", "Only a few kinds of bond are examined in naming a mode's motion, so it may also stretch others.", "The lines are at their harmonic, transverse frequencies. Stability away from Γ wasn't calculated. Intensities are areas, averaged over directions and for a mole of the formula as it's written. A relative one has the largest as 100, and is null where symmetry forbids the line. Brackets give the direction of the field that is absorbed. Only the main shares of the kinetic energy are given.", "The remaining notes are on the crystal's structure and ground state.", "With spin–orbit coupling a gap in r²SCAN is usually too narrow, so it needn't be nearer the real one than the gap without."], "caution": "Some of these results are doubtful; see the notes after them.", "values": {"infrared_active_lines": 8, "strongest_line_cm-1": null}, "structure": {"cell": {"a": 4.695, "c": 11.47}, "sites": [["Mg", "2c", 0, 0, 0.24], ["Mg", "2d", "1/3", "2/3", 0.076], ["Mg", "2d", "1/3", "2/3", 0.5848], ["Sn", "2d", "1/3", "2/3", 0.3293], ["Ge", "1a", 0, 0, 0]], "relaxed_in": "r²SCAN", "starting_structure": "a calculated one from the Materials Project"}, "ground_state": {"method": "r²SCAN", "program": "dft", "energy_above_hull_meV_per_atom": 14, "magnetic_order": "none"}, "notes_on_the_results": {"notes": ["In r²SCAN the gap is only 0.26 eV, under the 0.3 eV that we ask of an infrared spectrum. So the spectrum's numbers are only as calculated, and none but the number of lines counts as a value.", "The Born charges, as means over directions and each element's atoms, are 1.82 for Mg, −3.62 for Sn and −3.71 for Ge.", "Spin–orbit coupling more than halves the gap in r²SCAN, so these values, which leave it out, may be far off.", "The remaining notes are on the crystal's structure and ground state.", "In r²SCAN, a gap as narrow as this crystal's is often half the real one, or less."]}, "run_times": {"this_property": ["r²SCAN DFPT Γ-point phonons, permittivity and Born charges with their ground state (9 atoms, 243 k-points, further k-points of its own for the field's response): 40 s on 16 vCPUs (AMD EPYC)."]}}